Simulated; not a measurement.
{"formula": "Mg8Ga2Ge", "space_group": "C2/m", "property": "Bader charges", "method": {"name": "r²SCAN, with Bader's analysis of the density", "program": "our DFT code", "known_error": "In our tests on over 100 crystals, our DFT code's and VASP's mean charges of an element differed by 0.01 e in the median, and by about 0.3 e at most, in perchlorates, where our DFT code's match a calculation with all the electrons."}, "notes": ["Sites are numbered by element in the order of the structure's list, and are given only where an element's atoms differ by 0.05 e or more.", "A Bader charge is not an oxidation state: in a salt it's usually smaller, and in an alloy it also counts how the atoms share the space.", "Our own script averages the atoms' charges, and gives any maximum of the density on a bond between two like atoms of a non-metal or metalloid to those atoms.", "Electrons between the atoms, as in an electride, count as an atom's unless the density has a maximum there."], "structure": {"cell": {"a": 17.419, "b": 4.472, "c": 6.165, "beta": 106.94}, "sites": [["Mg", "4i", 0.0947, 0, 0.4492], ["Mg", "4i", 0.1604, 0, 0.9742], ["Mg", "4i", 0.2788, 0, 0.6825], ["Mg", "4i", 0.4706, 0, 0.2271], ["Ga", "4i", 0.3215, 0, 0.29], ["Ge", "2a", 0, 0, 0]], "relaxed_in": "r²SCAN", "starting_structure": "a calculated one from the Alexandria database"}, "values": {"mean_charges_e": {"Mg": 1.3, "Ga": -3.6, "Ge": -3.21}, "charges_of_unlike_sites_e": {"Mg1": 1.32, "Mg2": 1.39, "Mg3": 1.3, "Mg4": 1.19}, "mean_basin_volumes_Å3": {"Mg": 9.8, "Ga": 50.7, "Ge": 49.8}}, "ground_state": {"method": "r²SCAN", "program": "our DFT code", "energy_above_hull_meV_per_atom": 70, "magnetic_order": "none"}, "run_times": {"this_property": ["Our DFT code, r²SCAN single point with Bader charges (11 atoms, 405 k-points): 15 s on 16 vCPUs (AMD EPYC)."]}}